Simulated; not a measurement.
{"formula": "CaCoOS", "space_group": "P6_3mc", "property": "effective masses", "method": {"name": "r²SCAN without spin–orbit coupling or phonons, as the bare bands' conductivity masses, averaged over each edge's carriers at 300 K", "program": "The DFT code and BoltzTraP2 26.3.1", "known_error": "We have no test on magnets or on bands as narrow as its electrons' and holes', whose masses depend strongly on the functional, and whose real carriers often hop as small polarons."}, "notes": ["A carrier's mass is the harmonic mean over directions.", "The distance to the next band is the least at one k-point, among the states within 0.1 eV of the edge.", "The masses are averaged over magnetic domains.", "The moments are held in their order, which a real crystal may have lost at 300 K. Another order, even of nearly the same energy, can halve or double a heavy mass.", "The magnetic cell is 4 times as large as the crystal's primitive cell. That folds the bands, so the next band can be the same one, brought from another wavevector.", "The remaining notes are on the crystal's structure and ground state.", "r²SCAN can choose the wrong magnetic order, or give one to a crystal that really has none."], "caution": "Some of these results are doubtful; see the notes after them.", "structure": {"cell": {"a": 3.744, "c": 10.954}, "sites": [["Ca", "2b", "1/3", "2/3", 0], ["Co", "2a", 0, 0, 0.2341], ["O", "2a", 0, 0, 0.0641], ["S", "2b", "1/3", "2/3", 0.307]], "relaxed_in": "r²SCAN", "starting_structure": "a calculated one from the Open Quantum Materials Database"}, "values": {"electron_mass_mₑ": 4.5, "electron_masses_by_direction_mₑ": {"in the ab plane": 4.2, "along c": 5.4}, "electron_density_of_states_mass_mₑ": 5.8, "effective_density_of_conduction_states_at_300_K_per_cm3": 3.5e+20, "distance_to_the_next_conduction_band_of_its_spin_eV": 0.0, "hole_mass_mₑ": 6.1, "hole_masses_by_direction_mₑ": {"in the ab plane": 5.0, "along c": 11}, "hole_density_of_states_mass_mₑ": 9.6, "effective_density_of_valence_states_at_300_K_per_cm3": 7.5e+20, "distance_to_the_next_valence_band_of_its_spin_eV": 0.0}, "ground_state": {"method": "r²SCAN", "program": "dft", "energy_above_hull_meV_per_atom": 0, "magnetic_order": "antiferromagnetic"}, "notes_on_the_results": {"notes": ["Two bands of one spin meet at the conduction bottom.", "The gap of these bands, 1.30 eV, is well under HSE06's, 3.33, but HSE06 can overstate the gaps of such compounds, so either may be the nearer.", "The remaining notes are on the crystal's structure and ground state.", "A non-collinear magnetic order, of which none was calculated, is likely to be lower.", "Without a U, the gap in r²SCAN of a compound with moments on an open d shell can be several times too narrow."]}, "run_times": {"this_property": ["r²SCAN single point with band energies, 8 runs (32 atoms, 144 k-points, spin-polarised): from 69 s (bands at 2 k-points) to 4.1 min (bands at 230 k-points) on 16 vCPUs (AMD EPYC), summing to 25 min.", "BoltzTraP2, band interpolation and Boltzmann transport (32 atoms, 28 bands, 388 irreducible k-points): 7 s on 4 vCPUs (Intel Xeon).", "Together these used 6.7 vCPU-hours."]}}